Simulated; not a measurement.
{"formula": "Tl2MoF6", "space_group": "P-3m1", "property": "effective masses", "method": {"name": "r²SCAN+U without spin–orbit coupling or phonons, as the bare bands' conductivity masses, averaged over each edge's carriers at 300 K", "program": "The DFT code and BoltzTraP2 26.3.1"}, "notes": ["A carrier's mass is the harmonic mean over directions.", "The distance to the next band is the least at one k-point, among the states within 0.1 eV of the edge.", "A density-of-states mass is that of one band with both spins which would hold as many carriers.", "Spin–orbit coupling on its heavy atoms can change the masses markedly.", "The moments are held in their order, which a real crystal may have lost at 300 K. Another order, even of nearly the same energy, can halve or double a heavy mass.", "These masses can depend strongly on the U, and with the same U two codes differed by a quarter in one of our tests. Real carriers in such a crystal may hop as small polarons, which are left out.", "The remaining notes are on the crystal's structure and ground state.", "The gap in r²SCAN+U may be too narrow, but a U on Mo or W can also open a gap in a crystal that is really a metal.", "r²SCAN+U can choose the wrong magnetic order, or give one to a crystal that really has none."], "caution": "Some of these results are doubtful; see the notes after them.", "structure": {"cell": {"a": 5.994, "c": 4.83}, "sites": [["Tl", "2d", "1/3", "2/3", 0.3129], ["Mo", "1a", 0, 0, 0], ["F", "6i", 0.1562, 0.8438, 0.7687]], "relaxed_in": "r²SCAN+U (U = 2.7 eV on Mo)", "starting_structure": "a calculated one, made by putting other elements into a structure from the Materials Project or the Crystallography Open Database and relaxing it with the learned potential PET-OMat"}, "values": {"electron_mass_mₑ": 10, "electron_masses_by_direction_mₑ": {"in the ab plane": 17, "along c": 5.6}, "electron_density_of_states_mass_mₑ": 4.8, "effective_density_of_conduction_states_at_300_K_per_cm3": 2.6e+20, "conduction_bottom_at": "Γ", "distance_to_the_next_conduction_band_of_its_spin_eV": 2.09, "distance_to_the_conduction_bottom_of_the_other_spin_eV": 1.06, "hole_mass_mₑ": 10, "hole_masses_by_direction_mₑ": {"in the ab plane": 7.9, "along c": 21}, "hole_density_of_states_mass_mₑ": 15, "effective_density_of_valence_states_at_300_K_per_cm3": 1.4e+21, "valence_top_at": "K", "distance_to_the_next_valence_band_of_its_spin_eV": 0.0, "distance_to_the_valence_top_of_the_other_spin_eV": 1.57}, "ground_state": {"method": "r²SCAN+U", "program": "dft", "energy_above_hull_meV_per_atom": 0, "magnetic_order": "ferromagnetic", "kind_of_order_is_decided_in_this_method": false}, "notes_on_the_results": {"notes": ["Two bands of one spin meet at the valence top, to within 5 meV.", "HSE06 puts the valence top at M, so the holes' masses may differ from these.", "The remaining notes are on the crystal's structure and ground state.", "The magnetic order is undecided, since the lowest states are too close to rank with confidence.", "The gap depends on the order: in r²SCAN+U and on the same k-points, another state, with opposed spins and no net moment, has a gap that is 0.06 eV wider."], "on_the_method": {"known_error": "We have no test on magnets or on bands as narrow as its electrons' and holes', whose masses depend strongly on the functional and the U, and whose real carriers often hop as small polarons."}}, "run_times": {"this_property": ["r²SCAN+U single point with band energies, 4 runs (9 atoms, 384 k-points, spin-polarised): from 8 s (bands at 53 k-points) to 26 s (bands at 320 k-points) on 16 vCPUs (Intel Xeon), summing to 70 s.", "BoltzTraP2, band interpolation and Boltzmann transport (9 atoms, 3 bands, 142 irreducible k-points): 4 s on 4 vCPUs (AMD EPYC).", "Together these used 19 vCPU-minutes."]}}